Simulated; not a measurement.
{"step": "SiHCl3* → SiCl3* + H*", "covered_by": "CH3*, 6 in the cell, or 3.8 a nm²", "face": "PtSi(011)", "about": "Part of a network of reactions for the thermal atomic layer deposition of PtSi on itself. The slab was cut from the crystal at rev-vdW-DF2's lattice (a = 5.657, b = 3.626, c = 5.967 Å), and is 8.2 Å thick, with its lowest 50% of atoms held and Si outermost. In rev-vdW-DF2 it had the lowest surface energy of 37 endings of 9 low-index faces that aren't polar, each in its smallest cell, at chemical potentials midway between those of the film's equilibria with its two neighbouring solids. In rev-vdW-DF2's tests of this slab with Cl, CO and an adatom, a finer k-mesh than the energies' moved an energy of adsorption by up to 0.02 eV (1.4%), and more held layers by 0.11 eV (9.7%), where the percentages are of those energies' mean size.", "method": "Plane-wave PAW DFT in our DFT code. rev-vdW-DF2 made the structures and vibrations, from starts that learned potentials proposed, and r²SCAN+rVV10, optB88-vdW and RPBE are single points on those structures. optB88-vdW is close kin to rev-vdW-DF2, so their agreement shows little. RPBE has no dispersion, so it binds large fragments too weakly, to the slab and to each other. A star marks what is adsorbed. Energies are electronic, with no zero-point energy unless they say so. PET-MAD ran with D3 dispersion. The slab is Pt48Si48, with its lowest 48 atoms held, in a cell of 1.58 nm² by 27.5 Å, with a dipole correction. Its k-mesh is 2×2 shifted for structures and 2×2 shifted for energies, which are extrapolated from a Gaussian smearing of 0.2 eV. Each energy had a search for lower electronic states. rev-vdW-DF2's also tested for a magnet, and the other methods have spin only where it found one. In a bond or a structure the slab's atoms are marked (s) and the layer's (l), and z is from the slab's highest atom under the layer alone. Atoms count as bonded within 1.22 times the sum of their covalent radii plus 0.1 Å, and hollows of different stacking aren't told apart. Wavenumbers are with the slab held still, so by the reduced mass the stretch of a bond to one of its atoms is too low, by up to about half where that atom is much the lighter. The layer is held still too, so the stretch of a heavy atom's bond to one of its light atoms can be several times too low. The layer's copies are spectators, and whatever the equation names is added to them. Every structure has that same count, which stay whole on the slab but are arranged anew, and its energy is taken against the layer alone, as its own search arranged it, which needn't be the lowest way. What is added can squeeze the spectators into the rest of a small cell, which can cost more than on a wide face at this coverage. Only a metal atom that is added, bare or in a complex, may bond to spectators, and not if one of its ligands is their like. Any other bond to one counts as another species, and so as another step. Whether such a layer would form, or last at a process's temperature, isn't tested here. Each reactant and product is at its lowest found, in a cell of its own with the whole layer. But SiHCl3* was sought by landing the free molecule, so a lower form may lie behind a barrier. A path may pass through such a form, and the values still count from the given one.", "the_layer_alone_in_rev-vdW-DF2": {"copies_by_their_bonds": {"C to 1 Si": 6}}, "search": "The learned potential PET-MAD began 18 scans and 40 guesses with the bonds half made, tried tops in 112 further arrangements of the spectators, and refined the lowest. A further search put DFT's top on the clean face among the spectators. DFT tried only the lowest few paths, and a lower one may exist. Moves between sites, of the spectators too, are taken to be faster than the step.", "known_errors": ["Against 15 barriers of small molecules on Ru, Rh, Ir and NiAl, derived from measurements (three are those of functionals that match molecular beams, one of them RPBE), the mean absolute error was 0.41 eV (46% of the mean size) in rev-vdW-DF2, 0.50 (55%) in r²SCAN+rVV10, 0.35 (39%) in optB88-vdW and 0.16 (18%) in RPBE. On average rev-vdW-DF2 put the 7 from the gas 0.56 eV (77%) too low, the 5 splittings on the surface 0.29 eV (31%) too low and the 3 recombinations 0.28 eV (22%) too high. In rev-vdW-DF2, 29 differences between them of over 0.2 eV (0.87 on average) were 58% off, and 86% had the right sign. So rev-vdW-DF2 missed our pass mark (0.2 eV and 25%, with differences under 50% off and 85% right in sign). RPBE met it. Trends between faces are barely tested. No measured case had a halogen, a precursor or a large ligand, or was on Mo or a silicide.", "That check is of clean faces. Among spectators only two values were checked, water's binding among O on Ru and CO's barrier to burning among O on Rh (with 0.44 of a layer, against the measured 0.5), and the mean absolute error was 0.18 eV (20% of the mean size) in rev-vdW-DF2, 0.33 (37%) in r²SCAN+rVV10, 0.18 (21%) in optB88-vdW and 0.27 (30%) in RPBE. These are too few for a pass.", "A lower arrangement may exist. A fragment that is no step's reactant has seldom had such a start.", "Of 161 random states and tops on covered faces, a search twice as long from another seed found one lower by over 0.1 eV for 29 (18%), by 1.12 eV at most, and only a higher one for 25. It found one for 1 of the 2 that had none.", "In 14 random cases with no spin in the narrower cells, VASP's r²SCAN+rVV10 gave the saddles' heights over their two ends within 0.008 eV of this program's on average (1.0% of their mean size), and 0.04 eV at worst."], "outcome": "The top is a saddle that was converged on DFT's forces, with a negative curvature along its mode. DFT relaxations from its two sides gave the structures before and after it. Those could stop at 0.05 eV/Å, so either may be a shelf and no true minimum.", "top_above_the_reactants_eV": {"covered": {"rev-vdW-DF2": 0.2, "r²SCAN+rVV10": 0.21, "optB88-vdW": 0.24, "RPBE": 0.25, "range": "0.05 eV, 22% of their mean size (0.04 eV without RPBE)"}, "clean": {"rev-vdW-DF2": 0.31, "r²SCAN+rVV10": 0.29, "optB88-vdW": 0.38, "RPBE": 0.34}}, "top_above_the_free_molecule_eV": {"covered": {"rev-vdW-DF2": -0.28, "r²SCAN+rVV10": -0.3, "optB88-vdW": -0.37, "RPBE": 0.5, "range": "0.87 eV, 240% of their mean size (0.09 eV without RPBE)", "signs": "differ, but only by RPBE's"}, "clean": {"rev-vdW-DF2": -0.07, "r²SCAN+rVV10": -0.12, "optB88-vdW": -0.11, "RPBE": 0.57}}, "rise_of_the_top_from_the_clean_face_eV": {"rev-vdW-DF2": -0.21, "r²SCAN+rVV10": -0.18, "optB88-vdW": -0.26, "RPBE": -0.07, "range": "0.19 eV, 106% of their mean size (0.08 eV without RPBE)", "signs": "agree"}, "rates": {"about": "By transition-state theory, at kT/h over the highest in free energy of the top and the two sides, with no tunnelling, diffusion or count of equivalent paths. Where two fragments meet, a constant is per site, and is to be multiplied by both coverages. The adsorbate's atoms vibrate harmonically on a rigid slab, with imaginary modes and those under 50 cm⁻¹ raised to that, which understates the entropy of what is loosely bound. They leave out the layer's own vibrations and the entropy of its arrangements. The products apart have no energy here, so no rise to them is counted.", "°C": [200, 300, 400], "forward": {"rev-vdW-DF2_zero_point_change_to_the_top_eV": -0.05, "rev-vdW-DF2_prefactor_over_the_top_at_300_°C_per_s": "8.1e+11", "log10_rate_constant_per_s": {"rev-vdW-DF2": [10.3, 10.6, 10.8], "r²SCAN+rVV10": [10.2, 10.5, 10.7], "optB88-vdW": [9.8, 10.2, 10.5], "RPBE": [9.8, 10.2, 10.5], "range": [0.5, 0.4, 0.3], "range_without_RPBE": [0.5, 0.4, 0.3]}}, "from_the_gas": {"about": "Of an ideal gas that is trapped at every collision, and then either leaves or takes this step, on 15 sites a nm². It assumes a free way to where the path begins, which may be a ready hole in the layer, so the real chance may be orders of magnitude lower.", "collisions_per_site_and_s_at_10_Pa": [6900.0, 6300.0, 5800.0], "log10_chance_per_collision_if_the_way_in_is_free": {"rev-vdW-DF2": [-1.1, -1.5, -1.7], "r²SCAN+rVV10": [-0.9, -1.3, -1.5], "optB88-vdW": [-0.4, -0.7, -1.1], "RPBE": [-9.3, -8.3, -7.5], "range": [8.9, 7.6, 6.4], "range_without_RPBE": [0.7, 0.8, 0.6]}}}, "in_rev-vdW-DF2": {"apart": {"SiHCl3*": "it lies clear of the slab", "H*": "H to 1 Si"}, "along_the_path": {"before": {"eV_against_the_top_on_the_structures_mesh": -0.11, "parting_Si2–H3_Å": 1.48, "bonded": "it lies clear of the slab"}, "top": {"eV_against_the_top_on_the_structures_mesh": 0.0, "parting_Si2–H3_Å": 1.54, "bonded": "Si to 1 Si"}, "after": {"eV_against_the_top_on_the_structures_mesh": -1.47, "parting_Si2–H3_Å": 3.77, "bonded": "Si to 1 Si; H to 1 Si"}}, "at_the_top": {"bonds_to_the_slab_Å": {"Si2–Si(s)": [2.91]}, "own_bonds_Å": {"Cl1–Si2": 2.1, "Si2–H3": 1.54, "Si2–Cl4": 2.07, "Si2–Cl5": 2.09}, "bader_charge_e": -0.26, "bader_charges_e": {"Cl1": -0.74, "Si2": 2.53, "H3": -0.56, "Cl4": -0.74, "Cl5": -0.74}, "work_function_eV": {"the_layer_alone": 4.23, "with_it": 4.8}, "wavenumbers_cm-1": "78i 22 32 39 76 95 151 174 201 371 476 516 641 807 1624", "to_the_nearest_spectators_Å": ["Cl4–H(l) 2.83", "Cl5–H(l) 2.94", "Cl5–H(l) 3.33"], "structure_Å": "Cl1 0.00 0.00 4.16; Si2 -0.45 -1.40 2.67; H3 0.53 -0.83 1.62; Cl4 0.20 -3.21 3.45; Cl5 -2.53 -1.30 2.65; Si(s) -0.74 -2.61 0.03; H(l) -1.33 -5.28 2.28; H(l) -2.57 1.58 2.07; H(l) -5.42 -2.86 2.09"}}, "notes": ["In RPBE the reactant lies above the free molecule at this structure, so barriers and rates from that state mean little there."], "run_times": ["a search for a fragment's layers with the learned potential PET-MAD (176 atoms): 6,573 s on 16 vCPUs (AMD EPYC).", "anneals by molecular dynamics, and relaxations with a learned potential, and not DFT (120 atoms): 118 s on one shared H100.", "relaxations with a learned potential, and not DFT (120 atoms): 1 s on one shared H100.", "rev-vdW-DF2 relaxation of a slab in our DFT code, 4 runs (120 atoms): 216 to 423 s each on 16 vCPUs (AMD EPYC).", "rev-vdW-DF2 single point on a slab in our DFT code, with a search for lower electronic states, 4 runs (120 to 125 atoms): 54 to 1,012 s each on 16 vCPUs (AMD EPYC, Intel Xeon).", "a search for a fragment's poses with the learned potential PET-MAD (101 atoms): 455 s on 16 vCPUs (AMD EPYC).", "a search for a step's saddles with the learned potential PET-MAD, 3 runs (101 to 125 atoms): 776 to 3,346 s each on 16 vCPUs (AMD EPYC).", "a search for a fragment's poses among spectators with the learned potential PET-MAD (125 atoms): 914 s on 16 vCPUs (Intel Xeon).", "rev-vdW-DF2 search for a saddle and its ends in our DFT code, with the learned potential PET-MAD choosing the steps, 2 runs (125 atoms): 687 to 1,350 s each on 16 vCPUs (AMD EPYC).", "r²SCAN+rVV10 single point on a slab in our DFT code, with a search for lower electronic states, 2 runs (120 to 125 atoms): 208 to 257 s each on 16 vCPUs (AMD EPYC).", "optB88-vdW single point on a slab in our DFT code, with a search for lower electronic states, 2 runs (120 to 125 atoms): 77 to 89 s each on 16 vCPUs (Intel Xeon).", "RPBE single point on a slab in our DFT code, with a search for lower electronic states, 2 runs (120 to 125 atoms): 38 to 43 s each on 16 vCPUs (AMD EPYC, Intel Xeon).", "rev-vdW-DF2 force constants of an adsorbate by finite differences in our DFT code (125 atoms): 649 s on 16 vCPUs (AMD EPYC)."]}